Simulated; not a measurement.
{"formula": "HfNbFe2", "space_group": "P4/mmm", "property": "magnetic ground state among collinear orders", "method": {"name": "r²SCAN", "program": "dft", "known_error": "On metals of V to Ni other than oxides and halides in our tests, it told rightly whether a magnet has a net moment or is an antiferromagnet in 82 of 96, made strong magnets' net moments 14% too large on average, and gave moments to 13 of 22 that have no magnetic order. Its competing phases and elements may have used any of our builds. Put on one zero, their energies agreed within 0.13 meV per atom in nine of ten, but about one magnetic run in fifty ended in another state."}, "notes": ["The moments are spins alone, and a site's is that within a sphere whose radius is about 0.4 of its atom's shortest bond.", "The values with spin–orbit coupling rest on a further run, with no atom moved and the spins started along c. All the others leave it out.", "r²SCAN puts the magnetic metals Cr, Fe and Co too low in energy beside many of their compounds, so one that has been made can seem unstable, most of all where that element is among its competing phases.", "Plain r²SCAN's moments in the antiferromagnetic metals that we tested were about right where the measured ones are large, but 1 to 2 μB too high where those are about 2 μB or less. Plain r²SCAN also gives moments, small or large, to many metals that have no magnetic order."], "caution": "Some of these results are doubtful; see the notes after them.", "values": {"magnetic_order": "antiferromagnetic", "kind_of_order_is_decided_in_this_method": true, "net_moment_μB_per_formula_unit": 0.0, "site_moments_μB": {"Fe": [1.55, -1.55]}, "with_spin_orbit": {"sizes_of_spin_moments_μB": {"Fe": 1.55}}, "without_it_on_the_same_k_points": {"sizes_of_spin_moments_μB": {"Fe": 1.55}}, "list_of_orders": [{"order": "the ground state's order (spins opposed in none of the Fe–Fe pairs at 2.96 Å, half at 3.11 Å and none at 3.28 Å)", "energy_meV_per_magnetic_atom": -3.7}, {"order": "spins opposed in all of the Fe–Fe pairs at 2.96 Å, none at 3.11 Å and none at 3.28 Å", "energy_meV_per_magnetic_atom": -2.1}, {"order": "Fe opposed to Nb (spins opposed in all of the Fe–Nb pairs at 2.65 Å, none of the Fe–Fe pairs at 2.96 Å, none at 3.11 Å and none at 3.28 Å) (0.5 μB on Nb)", "energy_meV_per_magnetic_atom": 0}]}, "structure": {"cell": {"a": 3.09, "c": 6.297}, "sites": [["Hf", "1a", 0, 0, 0], ["Nb", "1b", 0, 0, 0.5], ["Fe", "2h", 0.5, 0.5, 0.2629]], "relaxed_in": "r²SCAN", "starting_structure": "a calculated one from the Alexandria database"}, "ground_state": {"method": "r²SCAN", "program": "dft", "energy_above_hull_meV_per_atom": 156}, "notes_on_the_results": {"notes": ["By their coarse meshes of k-points, the list's energies can be several meV off.", "Spins are parallel out to 2.99 Å, and opposed in half of the Fe–Fe pairs at 3.09 Å and in none at 3.31 Å. The spins form alternating (100) layers, 3.1 Å apart.", "This is the lowest state found from 20 collinear starts. The list's distances and energies, per Fe, are from rougher runs with fewer k-points, on the structure relaxed from parallel spins. With the two compared states relaxed and with the full k-points, this state lies 14.0 meV per Fe below the state that parallel spins led to. Some spins of a parallel start turned over by themselves, so there is no relaxed parallel state to compare with. The list leaves out further states, from +5.8 up.", "In its magnetic order, a distortion strains the crystal by up to 1.2%, which is averaged out in the structure that is given."]}}